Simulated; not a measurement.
{"formula": "C12H14I6N2", "space_group": "P-1", "property": "refractive index and optical absorption", "method": {"name": "r²SCAN+rVV10 by independent particles, moved to HSE06's gap, without excitons, local fields, phonons or spin–orbit coupling", "program": "dft", "known_error": "In our tests on three crystals of molecules or rare-gas atoms the refractive index was 6 to 9% too high, partly because their relaxed cells are denser than the measured ones."}, "notes": ["Local fields, which are strong in a molecule or a molecular ion, would lower the index most along its bonds, and can halve the birefringence. If p, d or f levels of I form a band edge, spin–orbit coupling mixes them, which can brighten a weak or forbidden transition, though not one that parity forbids, and can shrink the spread between polarisations.", "The onsets rest on HSE06's gap, which is too narrow in such crystals, and leave out excitons, which lower a real edge and so take back much of that error, or reverse it. In our two tests, that gap lay 0.3 and 0.4 eV above the measured edge of absorption.", "Coordinates of k are in the reciprocal axes of the conventional cell.", "The remaining notes are on the crystal's structure and ground state.", "With spin–orbit coupling a gap in r²SCAN+rVV10 is usually too narrow, so it needn't be nearer the real one than the gap without."], "caution": "Some of these results are doubtful; see the notes after them.", "structure": {"cell": {"a": 7.592, "b": 7.626, "c": 9.363, "alpha": 94.34, "beta": 85.97, "gamma": 107.68}, "sites": [["C", "2i", 0.0199, 0.0408, 0.4297], ["C", "2i", 0.0774, 0.9117, 0.7995], ["C", "2i", 0.1162, 0.9956, 0.6713], ["C", "2i", 0.13, 0.2995, 0.0352], ["C", "2i", 0.1949, 0.1581, 0.3919], ["C", "2i", 0.2281, 0.2356, 0.2609], ["H", "2i", 0.0145, 0.2421, 0.9661], ["H", "2i", 0.1806, 0.9306, 0.878], ["H", "2i", 0.1455, 0.4449, 0.0626], ["H", "2i", 0.2553, 0.0852, 0.6518], ["H", "2i", 0.3092, 0.1924, 0.4619], ["H", "2i", 0.2582, 0.2858, -0.0177], ["H", "2i", 0.3623, 0.326, 0.2274], ["N", "2i", 0.0929, 0.2014, 0.1681], ["I", "2i", 0.2408, 0.5338, 0.709], ["I", "2i", 0.3139, 0.6948, 0.4276], ["I", "2i", 0.3958, 0.838, 0.1395]], "relaxed_in": "r²SCAN+rVV10", "starting_structure": "a measured one from the Crystallography Open Database"}, "values": {"refractive_index_at_long_wavelengths": 2.27, "electronic_permittivity": 5.16, "refractive_index_at_589_nm": 2.7, "refractive_index_at_589_nm_by_polarisation": {"at 35° from b": 1.93, "at 5° from a": 2.04, "at 25° from c": 3.73}, "birefringence_at_long_wavelengths": 1.174, "birefringence_at_589_nm": 1.797, "abbe_number": null, "onset_of_direct_absorption_at_1_per_μm_eV": 2.17, "onset_above_band_gap_eV": 0.24, "onset_of_direct_absorption_at_10_per_μm_eV": 2.71, "direct_absorption_at_589_nm_per_μm": 0.24, "efficiency_of_an_ideal_solar_cell_0.5_μm_thick_by_direct_absorption_percent": 16.2}, "ground_state": {"method": "r²SCAN+rVV10", "program": "dft", "energy_above_hull_meV_per_atom": 155, "magnetic_order": "none"}, "notes_on_the_results": {"notes": ["Every transition is moved up by 0.65 eV, which makes the least direct gap 2.03 eV, as in HSE06. The band gap in HSE06 is 1.93 eV, and without phonons nothing is absorbed between the two.", "The transition across r²SCAN+rVV10's least direct gap, at the zone-boundary point k = (0, 0.5, −0.5), is forbidden or nearly so: its Kane energy 2|p|²/m is under 0.01 eV. The first transition at that point whose mean Kane energy is 1 eV or more lies 0.96 eV higher.", "Some polarisation reaches 1 per μm at 2.14 eV, and at 2.60 eV all of them do, a spread of 0.46 eV. The first polarisation lies at 36° from a and the last at 56° from a, 89° apart. In between, the strongest absorption falls back to 1.9 per μm, at 2.25 eV.", "Up to 9 eV, the mean ε₂, smoothed by 0.1 eV, has peaks of 12 at 3.2 eV, 6.8 at 4.5 eV, 2.0 at 6.5 eV and 4.4 at 8.0 eV.", "Light of 589 nm lies above the direct gap, so the index there is the real part of a complex one, which we haven't tested and which can change fast with the wavelength. The mean index rises by 0.6766 from 656 to 486 nm, for an Abbe number of 2.5, which doesn't count, since the crystal absorbs at or near those wavelengths.", "Sunlight (AM1.5G) offers 16.2 mA/cm² above the band gap of 1.93 eV, of which a film 500 nm thick on a mirror, with no reflection at its front, absorbs 10.9 by direct transitions. With only the radiative loss of a perfect absorber with that gap, a film's efficiency would be 16.2%.", "Spin–orbit coupling, which is left out, narrows the least direct gap by 0.25 eV, and may move the onsets by as much. The absorption at 589 nm could then be much stronger.", "The remaining notes are on the crystal's structure and ground state.", "The crystal's relaxation moved far from the starting structure.", "Its volume ends 5% smaller than in the measured structure from which it began. The calculation leaves out thermal and zero-point expansion.", "In our tests on crystals of molecules, so narrow a gap in r²SCAN+rVV10 was typically 25 to 40% narrower than HSE06's, which may itself be too narrow."]}, "run_times": {"this_property": ["HSE06 single point with band energies (34 atoms, 32 k-points, bands at 5 k-points): 54 s on 32 vCPUs (Intel Xeon).", "r²SCAN+rVV10 single point with independent-particle optics (34 atoms, 48 k-points, 194 bands, k·p interpolation between the k-points): 78 s on 16 vCPUs (Intel Xeon).", "r²SCAN+rVV10 single point with independent-particle optics (34 atoms, 48 k-points, 1 k-point for the optics, 45 empty bands): 29 s on 16 vCPUs (Intel Xeon).", "Together these used 57 vCPU-minutes."]}}